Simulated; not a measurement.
{"formula": "Rh2IrPt6", "space_group": "P-1", "property": "Mössbauer parameters", "of": {"nucleus": "193Ir"}, "method": {"name": "r²SCAN", "program": "dft", "known_error": "These runs use the DFT code's usual PAW data, as the ground state did."}, "notes": ["The hyperfine field rests on the calculated magnetic order, leaves out its orbital and dipolar parts, which can be as large, and isn't given as a value. It has hardly been tested at this nucleus, and may be several times off.", "Spin–orbit coupling is left out, which can move the gradients at and beside Ir and Pt. In our tests it moved some heavy elements' by next to nothing, and Bi's in Bi₂Se₃ by over half.", "The gradients are those of the magnetic state, whose order, uneven filling of the orbitals or slight distortion can give a site a gradient or an asymmetry that the structure's symmetry forbids.", "The remaining notes are on the crystal's structure and ground state.", "The magnetic orders were compared without spin–orbit coupling, which is strong on Rh, and can change which is lowest.", "r²SCAN can give a metal moments that are too large, or that the real one lacks, and can choose the wrong order."], "values": {"sites": {"Ir": {"isomer_shift_mm_per_s": -0.47, "quadrupole_splitting_mm_per_s": 0.13, "Vzz_1e21_V_per_m2": 0.81, "asymmetry": 0.54, "Vzz_axis": "at 40° to its shortest bond (to Pt)", "contact_hyperfine_field_T": null}}}, "structure": {"cell": {"a": 4.787, "b": 4.783, "c": 6.172, "alpha": 75.05, "beta": 82.6, "gamma": 80.37}, "sites": [["Rh", "2i", 0.3323, 0.6668, 0.3335], ["Ir", "1a", 0, 0, 0], ["Pt", "2i", 0.1106, 0.5545, 0.7776], ["Pt", "2i", 0.221, 0.1133, 0.5588], ["Pt", "2i", 0.4454, 0.2187, 0.1109]], "relaxed_in": "r²SCAN", "starting_structure": "a calculated one from the Alexandria database"}, "ground_state": {"method": "r²SCAN", "program": "dft", "energy_above_hull_meV_per_atom": 34, "magnetic_order": "ferromagnetic"}, "notes_on_the_results": {"notes": ["The parameters are for atoms at rest. Velocities are for the γ ray of 73 keV. The splitting has the sign of eQVzz, for the ground level's tabulated quadrupole moment Q of +751 mb (Stone, IAEA, INDC(NDS)-0833, 2021).", "At Ir, a coarser mesh of k-points changes the quadrupole splitting by 0.01 mm/s.", "At Ir the calculation gives a contact hyperfine field of −36.3 T, counted as positive along the crystal's net spin moment.", "By Löwdin's projections in the DFT code, Ir's d orbitals hold 7.88 electrons, and dxy + dx²−y² − (dxz + dyz)/2 − dz² is +0.02, with z along the axis of Vzz. These counts move charge from anions to cations, so they compare only between sites with like neighbours, and to about 0.03 electron. A positive imbalance makes Vzz more positive, but uneven p orbitals, which aren't counted, often outweigh it.", "The isomer shift is against Ir metal, from the density at the nucleus by a straight line that is fitted to the measured shifts of 7 sites. So few sites make the known error itself unsure, and five of them are complex ions, which we calculated in salts of our own choice."]}, "run_times": {"this_property": ["r²SCAN single point with electric field gradients (9 atoms, 3,060 k-points, spin-polarised): 3.7 min on 60 vCPUs (Intel Xeon).", "r²SCAN single point with electric field gradients on a coarser k-mesh as a check (9 atoms, 1,430 k-points, spin-polarised): 2.3 min on 16 vCPUs (Intel Xeon).", "r²SCAN single point (9 atoms, 840 k-points, spin-polarised): 3.0 min on 16 vCPUs (Intel Xeon).", "Together these used 5.1 vCPU-hours."]}}